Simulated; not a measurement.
{"formula": "C10H4AgN2S8", "space_group": "Pnnm", "property": "Bader charges", "method": {"name": "r²SCAN+rVV10, with Bader's analysis of the density", "program": "our DFT code", "known_error": "In our tests on over 100 crystals, our DFT code's and VASP's mean charges of an element differed by 0.01 e in the median, and by about 0.3 e at most, in perchlorates, where our DFT code's match a calculation with all the electrons."}, "notes": ["Sites are numbered by element in the order of the structure's list, and are given only where an element's atoms differ by 0.05 e or more.", "A Bader charge is not an oxidation state: in a salt it's usually smaller, and in an alloy it also counts how the atoms share the space.", "Our own script averages the atoms' charges, and gives any maximum of the density on a bond between two like atoms of a non-metal or metalloid to those atoms.", "Electrons between the atoms, as in an electride, count as an atom's unless the density has a maximum there."], "structure": {"cell": {"a": 4.081, "b": 20.62, "c": 8.627}, "sites": [["Ag", "2a", 0, 0, 0], ["C", "4g", 0.063, 0.2548, 0], ["C", "4g", 0.3101, 0.9216, 0], ["C", "4g", 0.4091, 0.5283, 0], ["C", "8h", 0.101, 0.6303, 0.079], ["N", "4g", 0.4827, 0.8766, 0], ["H", "4g", 0.1724, 0.7704, 0], ["H", "4g", 0.2584, 0.2187, 0], ["S", "8h", 0.0919, 0.3054, 0.1727], ["S", "8h", 0.2114, 0.0662, 0.3291]], "relaxed_in": "r²SCAN+rVV10", "starting_structure": "a measured one from the Crystallography Open Database"}, "values": {"mean_charges_e": {"Ag": 0.49, "C": -0.08, "N": -1.45, "H": 0.14, "S": 0.33}, "charges_of_unlike_sites_e": {"C1": -0.22, "C2": 0.8, "C3": -0.32, "C4": -0.33, "H1": 0.11, "H2": 0.17, "S1": 0.25, "S2": 0.41}, "mean_basin_volumes_Å3": {"Ag": 21.6, "C": 10.4, "N": 20.2, "H": 5.1, "S": 22.1}}, "ground_state": {"method": "r²SCAN+rVV10", "program": "our DFT code", "energy_above_hull_meV_per_atom": 404, "magnetic_order": "none"}, "notes_on_the_results": {"notes": ["The remaining notes are on the crystal's structure and ground state.", "The ground state's Fermi level lies about 0.4 eV below a gap of about 1.3 eV, with 2 holes between them for every 50 atoms."]}, "run_times": {"this_property": ["Our DFT code, r²SCAN+rVV10 single point with Bader charges (50 atoms, 120 k-points): 34 s on 16 vCPUs (AMD EPYC)."]}}